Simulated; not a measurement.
{"formula": "Cu5Sn2Te7", "space_group": "C2", "property": "Mössbauer parameters", "of": {"nucleus": "119Sn"}, "method": {"name": "r²SCAN+rVV10", "program": "dft", "known_error": "In our tests its isomer shifts missed 27 measured ones by 0.12 mm/s on average, and its splittings were typically a quarter off, and too large for tin(II)."}, "notes": ["The parameters are for atoms at rest. Velocities are for the γ ray of 23.87 keV. The splitting has the sign of eQVzz, for the excited level's tabulated quadrupole moment Q of −132 mb (Stone, IAEA, INDC(NDS)-0833, 2021).", "The isomer shift is against CaSnO₃ or SnO₂, from the density at the nucleus by a straight line that is fitted to the measured shifts of 27 sites. How well it ranks similar crystals hasn't been tested.", "Spin–orbit coupling is left out, which can move the gradients at and beside Sn and Te. In our tests it moved some heavy elements' by next to nothing, and Bi's in Bi₂Se₃ by over half."], "values": {"sites": {"Sn": {"isomer_shift_mm_per_s": 2.15, "quadrupole_splitting_mm_per_s": -0.59, "Vzz_1e21_V_per_m2": 7.09, "asymmetry": 0.02, "Vzz_axis": "towards a neighbouring Te"}}}, "structure": {"cell": {"a": 13.514, "b": 6.038, "c": 9.554, "beta": 98.12}, "sites": [["Cu", "2a", 0, 0, 0], ["Cu", "4c", 0.1458, 0.0044, 0.4257], ["Cu", "4c", 0.2145, 0.5006, 0.1419], ["Sn", "4c", 0.0739, 0.4892, 0.7233], ["Te", "2b", 0, 0.7851, 0.5], ["Te", "4c", 0.0832, 0.2317, 0.2074], ["Te", "4c", 0.1482, 0.7694, 0.9451], ["Te", "4c", 0.2249, 0.2293, 0.6378]], "relaxed_in": "r²SCAN+rVV10", "starting_structure": "a calculated one from the Materials Project"}, "ground_state": {"method": "r²SCAN+rVV10", "program": "dft", "energy_above_hull_meV_per_atom": 0, "magnetic_order": "none"}, "notes_on_the_results": {"notes": ["By Löwdin's projections, Sn's valence shell holds 1.47 s and 2.25 p electrons, of which the p orbital along the axis of Vzz holds 0.72 electrons, and the two across it 0.76 each on average. These counts move charge from anions to cations, so they compare only between sites with like neighbours, and to about 0.03 electron. In our tests an imbalance of under 0.2 electron followed the gradient poorly. In a few test crystals an s electron was worth about +3.6 mm/s of shift, and a p electron −0.4."]}, "run_times": {"this_property": ["r²SCAN+rVV10 single point with electric field gradients, 2 runs (14 atoms): 43 s (240 k-points) and 78 s (576 k-points) on 16 vCPUs (AMD EPYC).", "r²SCAN+rVV10 single point (14 atoms, 240 k-points): 51 s on 16 vCPUs (AMD EPYC).", "Together these used 46 vCPU-minutes."]}}